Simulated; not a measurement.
{"material": "amorphous Y₀.₈Ta₀.₂O₁.₇ on GaN", "family": "amorphous insulators on GaN and silicon carbide", "design": {"channel": "GaN", "host": "Y", "guest": "Ta", "share": 0.2, "nitrogen": 0}, "what": "one cell of amorphous Y₀.₈Ta₀.₂O₁.₇", "formula": "Ta7Y29O61", "method": "Quenched from the melt with the learned potential PET-MAD, which also gave the vibrations, and relaxed with its cell in r²SCAN (our DFT code). The gap with vibrations is from one snapshot, so its difference from the gap at rest is noisy. A gap is at Γ. It passes over one filled level for every 20 anions, and up to as many empty ones that are spread over fewer than ten atoms. The optical permittivity is from r²SCAN in VASP.", "check_against_measurements": {"summary": "Barriers for holes were compared with 18 photoemission values from three groups, mostly of simple oxides on GaN. A change of insulator within one group's values was 0.63 eV off, against 1.03 eV for predicting no change, but among the metal oxides alone it was hardly better than predicting no change. Barriers for electrons failed the same check (1.6 eV off, no better than no change), and oxynitrides, the interface's own dipole and the other properties are unchecked.", "properties": {"barrier for holes": {"bar": "missed, with an error in a change of 0.63 eV, where 0.5 was allowed and predicting no change gives 1.03", "least_change_taken_as_resolved": "0.65 eV"}}, "failed": {"barrier for electrons": "an error in a change of 1.63 eV, against a bar of 0.50 and 1.60 for predicting no change"}}, "known_limit": "Against 12 measured cases on GaN and SiC, ten of this method's conduction edges were within about 0.8 eV, as often high as low. MgO's was about 3 eV too low, and that of an oxide of Al and Ti 1.5 eV too high. So a change in the barrier for electrons between insulators was no better than predicting none.", "caveats": ["By our own rule, a cell is partly crystallised if its cations' strongest Bragg peak is over half a perfect crystal's. Glassy ones have 0.15 to 0.4 of it, and some lie between.", "The hybrid's gaps of these glasses can miss those of real films by about 2 eV either way. Silica's is 9.9 eV against a measured 8.9 (Afanas'ev and Stesmans, 2000), and MgO's barriers on GaN are 2.3 eV for holes and 0.1 for electrons, against a measured 1.2 and 2.8 (Supardan and colleagues, 2019)."], "quench_ps": 14.4, "partly_crystallised": false, "density_g_cm3": 5.778, "optical_permittivity_zz": 3.903, "gap_ev": {"r2scan": 4.21, "hse06": 5.275, "dielectric_dependent_pbe0": 6.089, "dielectric_dependent_pbe0_with_vibrations": 5.767}, "cations": {"Ta": {"anions_around": 5.857, "median_bond_angstrom": 1.977}, "Y": {"anions_around": 6.586, "median_bond_angstrom": 2.298}}, "largest_force_left_ev_angstrom": 0.06, "structure_from_learned_potential": {"lattice_angstrom": [[11.171, 0.0, 0.0], [0.0, 11.171, 0.0], [0.0, 0.0, 11.171]], "sites_fractional": [["Ta", 0.1854, 0.5056, 0.452], ["O", 0.682, 0.3925, 0.7907], ["O", 0.1913, 0.4377, 0.8115], ["Y", 0.6839, 0.4893, 0.9777], ["Y", 0.1952, 0.6418, 0.1805], ["Y", 0.7581, 0.2393, 0.1161], ["Y", 0.1637, 0.0198, 0.1271], ["Y", 0.3879, 0.977, 0.8443], ["O", 0.2314, 0.0761, 0.4937], ["O", 0.072, 0.3776, 0.4638], ["O", 0.5654, 0.4237, 0.3744], ["Y", 0.4465, 0.7593, 0.3425], ["O", 0.6351, 0.5939, 0.6235], ["O", 0.525, 0.8538, 0.9283], ["O", 0.2622, 0.4365, 0.2887], ["Y", 0.0078, 0.4561, 0.9], ["Y", 0.5836, 0.221, 0.768], ["O", 0.4809, 0.1584, 0.417], ["Ta", 0.4255, 0.7635, 0.0432], ["Y", 0.4767, 0.0101, 0.5535], ["O", 0.2256, 0.8897, 0.7599], ["O", 0.0746, 0.7825, 0.1061], ["O", 0.5127, 0.1171, 0.9525], ["O", 0.6577, 0.1074, 0.6138], ["Y", 0.9071, 0.6774, 0.1273], ["Ta", 0.21, 0.9343, 0.3866], ["O", 0.3025, 0.0371, 0.2719], ["O", 0.4031, 0.6117, 0.713], ["Y", 0.982, 0.7259, 0.4804], ["Ta", 0.4232, 0.2496, 0.0198], ["Ta", 0.8698, 0.7392, 0.7724], ["O", 0.5286, 0.3279, 0.6158], ["O", 0.0683, 0.5116, 0.0865], ["O", 0.1393, 0.2046, 0.6821], ["Y", 0.1282, 0.8092, 0.9217], ["Y", 0.451, 0.4492, 0.2153], ["O", 0.8707, 0.6461, 0.6316], ["Y", 0.1597, 0.3363, 0.1132], ["O", 0.9341, 0.1121, 0.7607], ["O", 0.409, 0.1211, 0.7139], ["Y", 0.8187, 0.9975, 0.6279], ["O", 0.3542, 0.8696, 0.4802], ["O", 0.7797, 0.1119, 0.9429], ["O", 0.7845, 0.826, 0.1192], ["O", 0.9748, 0.8603, 0.719], ["Y", 0.7325, 0.8333, 0.3225], ["Y", 0.4776, 0.5016, 0.5457], ["O", 0.7486, 0.616, 0.8316], ["O", 0.9189, 0.4346, 0.7289], ["O", 0.3047, 0.898, 0.0154], ["O", 0.9403, 0.1188, 0.5197], ["O", 0.8388, 0.375, 0.9902], ["Y", 0.6833, 0.9522, 0.0155], ["O", 0.5773, 0.3464, 0.0679], ["Y", 0.2929, 0.2305, 0.3741], ["Y", 0.1085, 0.017, 0.6543], ["O", 0.5694, 0.9261, 0.3911], ["O", 0.5121, 0.6288, 0.955], ["O", 0.2728, 0.1692, 0.0231], ["O", 0.7796, 0.4033, 0.5343], ["O", 0.742, 0.8519, 0.7813], ["O", 0.8687, 0.6793, 0.3241], ["O", 0.8398, 0.8741, 0.4808], ["O", 0.4199, 0.2427, 0.1988], ["O", 0.2741, 0.6784, 0.9793], ["Y", 0.9623, 0.151, 0.3228], ["O", 0.4046, 0.6424, 0.1759], ["Y", 0.2873, 0.7481, 0.6186], ["Ta", 0.761, 0.49, 0.6799], ["O", 0.7918, 0.265, 0.3108], ["Y", 0.5685, 0.7204, 0.7729], ["O", 0.6206, 0.6743, 0.3607], ["Y", 0.2987, 0.2959, 0.7033], ["O", 0.1389, 0.61, 0.5792], ["O", 0.4312, 0.329, 0.8602], ["O", 0.054, 0.2672, 0.9436], ["Y", 0.6443, 0.2588, 0.463], ["O", 0.3451, 0.6165, 0.4526], ["O", 0.06, 0.9993, 0.9484], ["Y", 0.4994, 0.049, 0.2509], ["O", 0.7488, 0.5465, 0.1514], ["O", 0.097, 0.61, 0.3483], ["O", 0.6709, 0.0664, 0.1688], ["O", 0.3044, 0.3842, 0.5254], ["O", 0.1227, 0.8587, 0.519], ["O", 0.4665, 0.8658, 0.6939], ["Ta", 0.9548, 0.1317, 0.9332], ["O", 0.134, 0.2103, 0.254], ["O", 0.9699, 0.6788, 0.8991], ["Y", 0.3457, 0.5199, 0.8842], ["O", 0.5059, 0.8566, 0.1637], ["O", 0.2544, 0.8083, 0.2785], ["Y", 0.9828, 0.2888, 0.6131], ["O", 0.9418, 0.1372, 0.1158], ["O", 0.0658, 0.9769, 0.3014], ["Y", 0.7414, 0.5253, 0.341], ["O", 0.3337, 0.4098, 0.0537]]}, "structure_after_r2scan": {"lattice_angstrom": [[11.339, 0.287, 0.09], [0.287, 10.951, -0.055], [0.09, -0.055, 11.166]], "sites_fractional": [["Ta", 0.1892, 0.5094, 0.4517], ["O", 0.6838, 0.3922, 0.7852], ["O", 0.2038, 0.448, 0.8095], ["Y", 0.6956, 0.4756, 0.9748], ["Y", 0.1977, 0.6486, 0.1789], ["Y", 0.7468, 0.2202, 0.125], ["Y", 0.153, 0.0306, 0.1261], ["Y", 0.3811, 0.9834, 0.8488], ["O", 0.2161, 0.0866, 0.4949], ["O", 0.0831, 0.3763, 0.4613], ["O", 0.5681, 0.4195, 0.3752], ["Y", 0.445, 0.7567, 0.3413], ["O", 0.6366, 0.5956, 0.62], ["O", 0.5174, 0.8534, 0.9286], ["O", 0.2641, 0.4366, 0.2876], ["Y", 0.033, 0.4648, 0.8877], ["Y", 0.5862, 0.2184, 0.7668], ["O", 0.4747, 0.1571, 0.4203], ["Ta", 0.4208, 0.7645, 0.0429], ["Y", 0.4796, 0.0041, 0.5559], ["O", 0.223, 0.8944, 0.7628], ["O", 0.0711, 0.7891, 0.108], ["O", 0.5224, 0.1134, 0.9498], ["O", 0.6559, 0.1006, 0.6114], ["Y", 0.9153, 0.6684, 0.1315], ["Ta", 0.2049, 0.94, 0.3897], ["O", 0.297, 0.0398, 0.2744], ["O", 0.407, 0.6124, 0.7121], ["Y", 0.9787, 0.7308, 0.48], ["Ta", 0.427, 0.249, 0.0182], ["Ta", 0.8678, 0.7413, 0.7747], ["O", 0.5316, 0.3266, 0.6154], ["O", 0.0703, 0.5199, 0.0819], ["O", 0.139, 0.2137, 0.6914], ["Y", 0.1212, 0.82, 0.9239], ["Y", 0.4528, 0.4462, 0.2187], ["O", 0.868, 0.65, 0.6306], ["Y", 0.1663, 0.3438, 0.1109], ["O", 0.9285, 0.1325, 0.7624], ["O", 0.4125, 0.1224, 0.7147], ["Y", 0.8244, 0.0022, 0.6272], ["O", 0.35, 0.8744, 0.4833], ["O", 0.7832, 0.0881, 0.9528], ["O", 0.7775, 0.8099, 0.1187], ["O", 0.9671, 0.8648, 0.7189], ["Y", 0.7279, 0.8267, 0.3187], ["Y", 0.4802, 0.5022, 0.5462], ["O", 0.7522, 0.6149, 0.8335], ["O", 0.9218, 0.4385, 0.7347], ["O", 0.2986, 0.9021, 0.0183], ["O", 0.9382, 0.1228, 0.5206], ["O", 0.8327, 0.317, 0.969], ["Y", 0.6794, 0.9404, 0.0123], ["O", 0.5788, 0.3483, 0.07], ["Y", 0.2847, 0.2317, 0.3743], ["Y", 0.104, 0.0239, 0.6638], ["O", 0.5631, 0.9159, 0.3913], ["O", 0.5161, 0.6243, 0.954], ["O", 0.2841, 0.1688, 0.0149], ["O", 0.7882, 0.3952, 0.5378], ["O", 0.7366, 0.8553, 0.7889], ["O", 0.8661, 0.6673, 0.3275], ["O", 0.8348, 0.8781, 0.476], ["O", 0.4219, 0.239, 0.196], ["O", 0.2745, 0.6817, 0.9786], ["Y", 0.964, 0.1643, 0.3236], ["O", 0.4034, 0.6405, 0.1734], ["Y", 0.285, 0.7517, 0.6199], ["Ta", 0.7643, 0.492, 0.6792], ["O", 0.7853, 0.2709, 0.313], ["Y", 0.5684, 0.7195, 0.7743], ["O", 0.6197, 0.6628, 0.3428], ["Y", 0.3006, 0.2956, 0.7007], ["O", 0.1381, 0.613, 0.5814], ["O", 0.435, 0.3277, 0.8575], ["O", 0.0604, 0.2788, 0.9565], ["Y", 0.6404, 0.2503, 0.4629], ["O", 0.3436, 0.6161, 0.452], ["O", 0.0583, 0.0172, 0.9457], ["Y", 0.4915, 0.045, 0.253], ["O", 0.7798, 0.5192, 0.1407], ["O", 0.099, 0.6162, 0.3478], ["O", 0.6663, 0.0518, 0.178], ["O", 0.3091, 0.3855, 0.5247], ["O", 0.1193, 0.8635, 0.5217], ["O", 0.4604, 0.8648, 0.6968], ["Ta", 0.9397, 0.1585, 0.936], ["O", 0.1323, 0.2153, 0.2458], ["O", 0.9729, 0.6823, 0.8972], ["Y", 0.3584, 0.5224, 0.8839], ["O", 0.4969, 0.8546, 0.164], ["O", 0.2537, 0.8083, 0.2821], ["Y", 0.9838, 0.294, 0.61], ["O", 0.937, 0.1398, 0.1245], ["O", 0.0641, 0.9841, 0.3032], ["Y", 0.7477, 0.5086, 0.3333], ["O", 0.338, 0.414, 0.0536]]}, "run_times": ["r²SCAN and HSE06 on the channel's crystal in our DFT code (4 atoms): 11 s on 16 vCPUs (Intel Xeon).", "melt, quench and vibrations of the glass with PET-MAD, 6 runs (97 atoms): 1,615 to 3,636 s each on 4 vCPUs (AMD EPYC).", "r²SCAN relaxation of the glass in our DFT code, 6 runs (97 atoms): 122 to 611 s each on 16 vCPUs (AMD EPYC, Intel Xeon).", "levels of the glass in our DFT code, once with HSE06 and twice with dielectric-dependent PBE0, 6 runs (97 atoms): 213 to 469 s each on 16 vCPUs (AMD EPYC, Intel Xeon).", "melt and quench of the insulator on the channel with PET-MAD, 10 runs (285 atoms): 750 to 3,340 s each on 16 vCPUs (AMD EPYC, Intel Xeon).", "r²SCAN relaxation of the stack in our DFT code, 10 runs (375 atoms): 489 to 903 s each on 16 vCPUs (AMD EPYC, Intel Xeon)."]}